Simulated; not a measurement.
{"formula": "LaNiRhSbP", "space_group": "P4/nmm", "property": "electric field gradients and quadrupole couplings", "method": {"name": "r²SCAN", "program": "our DFT code", "known_error": "In our tests on 74 crystals, none a known magnet or with a U, 83 quadrupole couplings lay typically 10% from the measured ones, but small ones can be far off, and in four salts with nearly degenerate d orbitals Fe's Mössbauer splittings were mostly 1.6 to 3 times too large."}, "notes": ["The gradients are for atoms at rest. Vzz is the tensor's principal value of largest size. A coupling is the size of eQVzz/h, for the isotope's tabulated quadrupole moment Q (Stone, IAEA, INDC(NDS)-0833, 2021).", "Spin–orbit coupling is left out, which can move the gradients at and beside Sb. In our tests it moved some heavy elements' by next to nothing, and Bi's in Bi₂Se₃ by over half.", "The gradient at Ni is less sure than the known error says. In our repeats of gradients over 0.3 × 10²¹ V/m² that passed our other checks, our DFT code's and VASP's sizes differed by over a quarter at 17 of 48 sites of Ni and 12 of 44 of Ir, against 4% of all others.", "The gradients are those of the magnetic state, whose order, uneven filling of the orbitals or slight distortion can give a site a gradient or an asymmetry that the structure's symmetry forbids. Where it makes a site's atoms differ, the largest is given. An NQR line leaves out the hyperfine field of that order, which would split it.", "The remaining notes are on the crystal's structure and ground state.", "The magnetic orders were compared without spin–orbit coupling, which is strong on Rh, and can change which is lowest."], "caution": "Some of these results are doubtful; see the notes after them.", "structure": {"origin_choice": 2, "cell": {"a": 4.282, "c": 10.012}, "sites": [["La", "2c", 0.25, 0.25, 0.2318], ["Ni", "2c", 0.25, 0.25, 0.6472], ["Rh", "2a", 0.75, 0.25, 0], ["Sb", "2b", 0.75, 0.25, 0.5], ["P", "2c", 0.25, 0.25, 0.8706]], "relaxed_in": "r²SCAN", "starting_structure": "a calculated one from the Open Quantum Materials Database"}, "values": {"sites": {"La": {"Vzz_1e21_V_per_m2": 3.76, "asymmetry": 0.0, "isotope": "139La", "quadrupole_coupling_size_MHz": 18.7, "highest_NQR_line_MHz": 4.01}, "Ni": {"Vzz_1e21_V_per_m2": -1.35, "asymmetry": 0.0, "isotope": "61Ni", "quadrupole_coupling_size_MHz": 5.27, "highest_NQR_line_MHz": 2.63}, "Rh": {"Vzz_1e21_V_per_m2": -5.4, "asymmetry": 0.0}, "Sb": {"Vzz_1e21_V_per_m2": -22.5, "asymmetry": 0.0, "Vzz_axis": "along c", "isotope": "121Sb", "quadrupole_coupling_size_MHz": 295, "highest_NQR_line_MHz": 88.5}, "P": {"Vzz_1e21_V_per_m2": -1.2, "asymmetry": 0.0}}}, "ground_state": {"method": "r²SCAN", "program": "our DFT code", "energy_above_hull_meV_per_atom": 120, "magnetic_order": "antiferromagnetic", "kind_of_order_is_decided_in_this_method": false}, "notes_on_the_results": {"notes": ["By Löwdin's projections, Sb's p orbital along the axis of Vzz holds 1.32 electrons, and the two across it 1.08 each on average. These counts move charge from anions to cations, so they compare only between sites with like neighbours, and to about 0.03 electron. In our tests such counts followed large changes of a gradient, but not always those of about 10%.", "At La, Ni, Rh and P, a coarser mesh of k-points may change the gradient by up to a quarter, or by 0.04 × 10²¹ V/m² where it is small.", "The remaining notes are on the crystal's structure and ground state.", "The magnetic order is undecided, since the lowest states are too close to rank with confidence. DFT often gives a metal weak moments that the real one lacks, so this one's may not be real."]}, "run_times": {"this_property": ["Our DFT code, r²SCAN single point with electric field gradients, 2 runs (20 atoms, spin-polarised): 44 s (256 k-points) and 78 s (512 k-points) on 16 vCPUs (Intel Xeon).", "Our DFT code, r²SCAN single point (20 atoms, 256 k-points, spin-polarised): 53 s on 16 vCPUs (Intel Xeon).", "Together these used 47 vCPU-minutes."]}}